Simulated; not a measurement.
{"formula": "Pu2Pt3Si5", "space_group": "Ibam", "property": "orbital make-up of the electronic states", "method": {"name": "r²SCAN, with Löwdin's projections of the states", "program": "our DFT code", "known_error": "In our tests on 61 crystals, our DFT code and VASP agreed within 0.05 eV on a centre and 1 point on a share nine times in ten, but another choice of orbitals often changes a share by 10 to 60% of itself, and typically moves a centre by 0.1 eV, or by 0.3 for an early metal's d and 0.7 for a metal's p."}, "notes": ["Our DFT code projects the states on free atoms' orbitals, made orthogonal by Löwdin's method, and our own script averages over energy, so counts and shares are approximate.", "A shell's centre is the mean energy of the middle 80% of its filled states, over all its element's atoms, and its marks are the means around their 10% and 90% points. Its count includes its share of the bonds, so a formally empty shell has one too.", "Energies are from the Fermi level, and states are counted down to −12 eV, or −17 for Pu 6d and Si 3p. A shell may have gaps between its marks, so its centre is a mean and needn't be a level. Weight in a distant band can pull a mark far out, and the centre too.", "In reality the 5f states of Pu are much changed by spin–orbit coupling and by correlation, which are left out, so their figures are only a rough guide.", "Densities of states are of both spins, and are converged to about 5%, except beside narrow peaks and in dips. Those at the Fermi level are averaged over about 0.1 eV, so beside a steep edge they take in its tail.", "The rest of the states lies in shells that aren't named, such as most elements' outer s, or in no orbital, as between the atoms. Most metals' empty p shells aren't projected on, so their neighbours' counts and shares take in part of that weight.", "The d shell of Pu is wide enough to take in part of the neighbours' states, so its weight in the filled states and at the Fermi level can be too high.", "These states are calculated without spin–orbit coupling, which would split Pt 5d.", "The remaining notes are on the crystal's structure and ground state.", "A partly filled 5f shell has several states in r²SCAN, and a calculation can end in one that is up to 0.1 eV per atom above the lowest, with another gap and another ranking of the magnetic orders. In our tests, r²SCAN's volumes for metals with moments on plutonium ran from 6% too small to 10% too large.", "The ground state's moments on plutonium are the spins alone, without the orbital moments that spin–orbit coupling brings. The real moments on plutonium, and their order, may be quite different, and in many such metals they vanish.", "DFT can miss strong correlation in the 5f bands of plutonium, so the real states at the Fermi level may be quite different.", "r²SCAN can give a metal moments that are too large, or that the real one lacks, and can choose the wrong order."], "structure": {"cell": {"a": 9.966, "b": 11.436, "c": 6.07}, "sites": [["Pu", "8j", 0.2303, 0.3705, 0], ["Pt", "4a", 0, 0, 0.25], ["Pt", "8j", 0.1104, 0.6374, 0], ["Si", "4b", 0.5, 0, 0.25], ["Si", "8g", 0, 0.2278, 0.25], ["Si", "8j", 0.1508, 0.1119, 0]], "relaxed_in": "r²SCAN", "starting_structure": "a calculated one from the Materials Project"}, "values": {"filled_shells": {"Pu 6d": {"electrons_per_atom": 2.6, "centre_eV": -4.0, "lower_mark_eV": -9.8, "upper_mark_eV": -0.8}, "Pu 5f": {"electrons_per_atom": 5.4, "centre_eV": -1.2, "lower_mark_eV": -2.2, "upper_mark_eV": -0.4}, "Pt 5d": {"electrons_per_atom": 8.9, "centre_eV": -4.86, "lower_mark_eV": -6.9, "upper_mark_eV": -2.5}, "Si 3p": {"electrons_per_atom": 2.7, "centre_eV": -4.37, "lower_mark_eV": -8.4, "upper_mark_eV": -1.1}}, "states_at_the_fermi_level_per_eV_per_atom": 0.49, "mean_states_per_eV_per_atom_in_ranges_from_the_fermi_level": {"−1.5 to 0 eV": 0.78, "−0.3 to 0 eV": 0.44, "0 to 0.3 eV": 1.0, "0 to 1.5 eV": 0.5}, "shares_at_the_fermi_level_percent": {"Pu 5f": 63, "Si 3p": 13, "Pu 6d": 9, "Pt 5d": 8, "the rest": 6}, "states_at_the_fermi_level_per_eV_per_atom_of_its_element": {"Pu 6d": 0.23, "Pu 5f": 1.55, "Pt 5d": 0.14, "Si 3p": 0.13}}, "ground_state": {"method": "r²SCAN", "program": "our DFT code", "energy_above_hull_meV_per_atom": 0, "magnetic_order": "antiferromagnetic"}, "notes_on_the_results": {"notes": ["Within 1.5 eV of the Fermi level the density of states, per eV and atom and averaged over about 0.1 eV, is highest (1.30) at the lower end of that range. Within 1.5 eV of the Fermi level it is lowest (0.28) at +0.85 eV."]}, "run_times": {"this_property": ["Our DFT code, r²SCAN single point with density of states (40 atoms, 72 k-points, 462-point k-mesh for the density of states, spin-polarised): 25 min on 32 vCPUs (Intel Xeon)."]}}